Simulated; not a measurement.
{"formula": "Ti3Ni2Zn", "space_group": "P4/mmm", "property": "magnetic moments under pressure", "method": {"name": "r²SCAN, from cells of slightly less and more volume with the shape and atoms relaxed, at 0 K", "program": "dft", "known_error": "In our tests of r²SCAN on three strongly magnetic metals, the net moment's fall with pressure was within 12% of the measured one in two of them, but three times too small in YFe₂, and in 29 crystals whose d ln m/d ln V was 1 or more, another meta-GGA found no magnetic order in half, and typically differed by a factor of two in the rest."}, "notes": ["The remaining notes are on the crystal's structure and ground state.", "r²SCAN can give a metal moments that are too large, or that the real one lacks, and can choose the wrong order."], "values": {"log_moment_slope_with_log_volume": 1.2, "hydrostatic_bulk_modulus_GPa": 142}, "structure": {"cell": {"a": 3.05, "c": 9.12}, "sites": [["Ti", "1a", 0, 0, 0], ["Ti", "2g", 0, 0, 0.3191], ["Ni", "2h", 0.5, 0.5, 0.1524], ["Zn", "1d", 0.5, 0.5, 0.5]], "relaxed_in": "r²SCAN", "starting_structure": "a calculated one from the Alexandria database"}, "ground_state": {"method": "r²SCAN", "program": "dft", "energy_above_hull_meV_per_atom": 53, "magnetic_order": "antiferromagnetic"}, "notes_on_the_results": {"notes": ["With 2% less and more volume (steps of 0.02 in ln V), and the shape and atoms relaxed, in the same magnetic order, the pressure changes by +2.98 and −2.72 GPa, which is a bulk modulus of 142 GPa. Each 1% of volume changes a by 0.27% and c by 0.46%.", "The integral of the spin density's size, which is 0.57 μB per atom, changes by −2.45% when squeezed and by +2.36% when stretched, so d ln m/d ln V is 1.20."]}, "run_times": {"this_property": ["r²SCAN relaxation in a fixed cell, 7 runs (12 atoms, 512 k-points, spin-polarised): from 10 s (1 step) to 35 s (3 steps) on 16 vCPUs (AMD EPYC), summing to 2.1 min."]}}